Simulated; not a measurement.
{"material": "amorphous SiO₂/largely crystalline HfO₂ with an oxide layer of 75% Ba and 25% Ga", "family": "dipole layers between amorphous silica and largely crystalline hafnia", "design": {"dopant": "Ba", "codopant": "Ga", "share": 25}, "added_cations_1e14_per_cm2": {"Ba": 5.44, "Ga": 1.81}, "method": "Learned potentials made this structure. NEP89 quenched the two films, and PET-MAD relaxed them, and then, with every mass set to 25 u, melted the middle of the stack at 5000 K, held it at 3200 K for 4.5 ps, cooled it to 1400 K in 9 ps and then to 100 K, and relaxed it. r²SCAN at 500 eV (PAW, Γ point, dipole correction) then relaxed it for up to 12 steps, towards 0.12 eV/Å. Atoms tagged 0 stayed where the potentials put them, and those tagged 2 moved as one body. The undoped stacks' and crystalline oxides' values were calculated beforehand in the DFT code, with the same PAW files. A threshold shift is the vacuum step of a blank, which is the same stack with a layer of HfO₂, less this stack's.", "check_against_measurements": "This method missed its check: for six elements, differences between mean shifts were 0.32 V off, where 0.25 was allowed and predicting no change gives 0.44. That supports a large change's direction, and not its size. The other quantities are unchecked. No measured shift was compared for Ba. No measured shift was compared for Ga.", "limits": "There is no silicon channel, gate metal or fixed charge, and the layer was put at the interface by hand. The potentials have no explicit long-range electrostatics. PET-MAD's energies favour large dipoles more than r²SCAN's do, so it probably exaggerates differences between layers. The slab's free faces can set its gap. The melt's height is fixed by an assumed volume for each oxide, which the added thickness mostly repeats.", "note": "This is one small glass. Its step scatters from glass to glass by 0.6 to 1.2 V, depending on the layer, so only the mean of many is a prediction. A state's shares are as the DFT code divides it among the atoms, and another division would give other shares.", "zero_of_the_shifts": "The blank only adds HfO₂ to HfO₂, which should shift nothing, yet its vacuum step lies 0.26 ± 0.05 V from that of the stack with no layer, for an unknown cause. So the zero of these shifts is unsure by about that much, and those from the blank were mostly more negative than the measured ones.", "threshold_shift_of_all_cells_V": {"mean": -0.986, "standard_error": 0.088, "cells": 128, "mean_from_the_stack_with_no_layer": -0.721}, "r2SCAN": {"vacuum_step_hafnia_less_silica_eV": -0.177, "slab_gap_eV": 4.006, "highest_filled_state_shares": {"Si": 0.0, "O": 0.94, "Hf": 0.05, "Ba": 0.01, "Ga": 0.0}, "lowest_empty_state_shares": {"Si": 0.09, "O": 0.63, "Hf": 0.06, "Ba": 0.11, "Ga": 0.11}, "threshold_shift_V": -1.363, "largest_force_left_eV_per_angstrom": 0.09, "dopants": {"Ba": {"effective_coordination_number": 6.14, "oxygen_bond_angstrom": 2.718, "share_of_its_oxygens_on_Si": 0.51, "share_of_its_oxygens_on_Hf": 0.6}, "Ga": {"effective_coordination_number": 3.98, "oxygen_bond_angstrom": 1.842, "share_of_its_oxygens_on_Si": 0.75, "share_of_its_oxygens_on_Hf": 0.25}}, "Si_O_Si_bridges": 41, "oxygens_on_one_Si": 14, "O_O_bonds": 0}, "structure_from_the_learned_potentials": {"cell_angstrom": [10.5, 10.5, 30.0], "elements": "Si O Si O O O O Si Si Si O Si Si O O O O O Si O O O Si Si O O Si O O Si Si O Si O O O O O Si O O Si O O O O O Si Si O O O O Si Si O O O O O O Si Si O O O O Si O Si O O O Hf Hf O Hf Hf O Hf Hf O O O O O O O O O Hf Hf Hf O O O O O O O Hf Hf Hf Hf O O O O Hf O O O Hf O O Hf O O O O O Hf O O O O O Hf O O O O Hf O Hf Hf Hf Hf O O O O O Hf Ba Ga O O O O O O Ba Ga Ba Ba O Ba O O Ba", "tags": "11111001000011011001110101010110000100111000010100101100000111001011101122211121121121111122211112121112121211111212221211212212111211111211122111111111111111111", "positions_angstrom": [[6.007, 6.305, 9.606], [3.025, 9.538, 12.699], [1.16, 2.577, 10.469], [5.589, 8.804, 13.282], [7.18, 0.389, 9.932], [4.228, 0.771, 6.187], [3.615, 0.023, 8.542], [0.351, 6.598, 10.23], [8.544, 1.323, 6.303], [1.654, 8.799, 6.807], [7.317, 7.693, 6.284], [6.32, 3.353, 6.339], [8.398, 5.32, 13.662], [7.956, 3.844, 9.678], [10.498, 6.438, 8.728], [10.206, 5.248, 10.888], [8.277, 9.109, 12.229], [3.289, 8.769, 6.638], [4.272, 9.977, 7.156], [3.713, 5.126, 11.065], [0.35, 9.835, 12.442], [1.48, 10.146, 14.784], [1.027, 1.058, 6.018], [6.421, 3.371, 9.269], [3.034, 5.487, 8.204], [4.495, 0.43, 14.378], [7.544, 6.204, 6.927], [10.132, 7.815, 10.937], [8.376, 9.32, 8.167], [4.243, 1.784, 15.333], [9.094, 4.05, 10.818], [3.107, 3.1, 7.313], [0.102, 6.146, 7.148], [7.594, 2.522, 5.754], [7.888, 10.376, 5.887], [9.971, 2.681, 10.637], [9.104, 5.886, 6.62], [1.35, 9.315, 8.349], [4.544, 10.019, 12.989], [9.646, 10.336, 10.216], [6.63, 6.693, 11.021], [2.081, 4.222, 7.848], [1.308, 1.248, 7.624], [0.946, 4.78, 6.841], [2.177, 1.953, 5.24], [1.638, 2.891, 11.937], [8.712, 1.345, 7.947], [6.445, 1.088, 11.202], [7.343, 9.203, 6.887], [6.665, 4.953, 6.346], [5.824, 2.445, 10.458], [1.139, 9.95, 5.76], [5.082, 0.317, 11.686], [3.339, 6.008, 9.772], [8.544, 0.18, 9.071], [5.803, 9.532, 7.279], [6.145, 2.661, 7.817], [0.892, 7.412, 6.499], [7.179, 6.339, 8.506], [8.376, 4.282, 12.296], [1.47, 3.633, 9.255], [9.679, 9.256, 11.446], [2.012, 0.276, 8.735], [4.918, 3.121, 5.502], [5.591, 4.728, 9.436], [10.025, 1.533, 5.658], [1.657, 1.05, 10.098], [1.587, 9.285, 13.408], [4.573, 7.064, 9.438], [3.613, 2.255, 6.013], [1.949, 6.733, 10.38], [7.296, 1.567, 12.443], [2.166, 9.496, 22.911], [9.172, 7.824, 24.041], [0.433, 5.388, 22.433], [2.651, 6.783, 18.256], [9.148, 2.464, 21.877], [0.334, 4.055, 19.475], [9.181, 4.398, 22.938], [1.936, 3.921, 16.102], [5.585, 7.529, 20.253], [7.423, 6.579, 24.169], [0.399, 1.144, 17.584], [7.472, 1.015, 21.585], [5.67, 1.432, 23.616], [1.966, 2.725, 19.781], [5.908, 4.329, 18.282], [0.515, 3.826, 17.523], [2.764, 0.427, 19.103], [7.134, 5.877, 20.425], [3.913, 0.097, 23.448], [7.414, 0.096, 23.46], [5.669, 7.833, 24.035], [6.926, 8.986, 20.243], [3.958, 3.532, 21.336], [3.229, 3.805, 17.712], [0.394, 3.489, 21.543], [3.924, 9.019, 24.751], [9.162, 10.364, 19.18], [9.173, 1.428, 23.631], [0.756, 0.065, 19.458], [0.209, 9.967, 16.306], [3.724, 2.081, 18.84], [3.933, 5.391, 22.431], [3.91, 8.59, 20.158], [2.172, 1.432, 23.613], [4.013, 5.952, 20.391], [2.161, 6.926, 22.234], [4.274, 5.634, 18.012], [3.884, 1.117, 21.688], [9.238, 2.74, 19.744], [5.646, 1.852, 19.719], [2.246, 2.528, 21.88], [5.683, 4.405, 22.928], [5.512, 7.182, 18.281], [0.412, 0.094, 23.458], [5.663, 6.925, 22.229], [3.922, 6.577, 24.172], [6.451, 10.299, 17.717], [0.418, 9.014, 24.76], [9.176, 0.756, 15.636], [7.217, 0.234, 19.444], [7.412, 9.017, 24.76], [0.914, 8.802, 20.363], [2.182, 4.402, 22.93], [0.423, 6.574, 24.178], [7.394, 3.507, 21.323], [7.438, 5.389, 22.431], [9.196, 5.196, 18.868], [9.785, 8.242, 15.774], [3.193, 2.899, 14.777], [5.671, 9.497, 22.899], [6.411, 4.035, 16.261], [0.8, 5.787, 20.416], [9.7, 2.435, 16.711], [7.642, 4.138, 19.324], [5.592, 2.426, 21.814], [2.168, 7.828, 24.04], [0.329, 3.028, 15.166], [1.62, 5.734, 15.527], [0.417, 0.956, 21.518], [9.175, 6.921, 22.233], [9.166, 9.492, 22.914], [2.319, 7.388, 20.165], [9.178, 7.662, 19.676], [6.924, 7.857, 12.38], [3.913, 1.346, 16.853], [9.899, 5.79, 13.881], [7.929, 3.14, 17.372], [4.93, 5.345, 16.084], [5.713, 2.496, 15.264], [7.796, 4.367, 14.827], [9.834, 1.736, 13.197], [0.309, 6.941, 15.014], [5.521, 3.995, 12.585], [1.892, 5.184, 12.827], [7.322, 6.509, 13.552], [7.138, 9.768, 15.442], [1.095, 9.212, 17.834], [1.375, 7.727, 13.679], [3.807, 9.2, 17.516]]}, "structure_after_r2SCAN": {"cell_angstrom": [10.5, 10.5, 30.0], "elements": "Si O Si O O O O Si Si Si O Si Si O O O O O Si O O O Si Si O O Si O O Si Si O Si O O O O O Si O O Si O O O O O Si Si O O O O Si Si O O O O O O Si Si O O O O Si O Si O O O Hf Hf O Hf Hf O Hf Hf O O O O O O O O O Hf Hf Hf O O O O O O O Hf Hf Hf Hf O O O O Hf O O O Hf O O Hf O O O O O Hf O O O O O Hf O O O O Hf O Hf Hf Hf Hf O O O O O Hf Ba Ga O O O O O O Ba Ga Ba Ba O Ba O O Ba", "tags": "11111001000011011001110101010110000100111000010100101100000111001011101122211121121121111122211112121112121211111212221211212212111211111211122111111111111111111", "positions_angstrom": [[6.019, 6.261, 9.621], [3.131, 9.394, 12.679], [1.14, 2.556, 10.463], [5.684, 8.632, 13.258], [7.183, 0.383, 9.918], [4.228, 0.771, 6.187], [3.615, 0.023, 8.542], [0.364, 6.534, 10.237], [8.544, 1.323, 6.303], [1.654, 8.799, 6.807], [7.317, 7.693, 6.284], [6.32, 3.353, 6.339], [8.529, 5.268, 13.684], [7.908, 3.793, 9.734], [10.498, 6.438, 8.728], [10.213, 5.181, 10.86], [8.346, 9.118, 12.213], [3.289, 8.769, 6.638], [4.272, 9.977, 7.156], [3.767, 5.053, 11.037], [0.46, 9.738, 12.4], [1.581, 9.992, 14.759], [1.027, 1.058, 6.018], [6.379, 3.339, 9.287], [3.034, 5.487, 8.204], [4.614, 0.196, 14.426], [7.544, 6.204, 6.927], [10.131, 7.753, 10.929], [8.376, 9.32, 8.167], [4.462, 1.552, 15.363], [9.089, 3.994, 10.833], [3.107, 3.1, 7.313], [0.102, 6.146, 7.148], [7.594, 2.522, 5.754], [7.888, 10.376, 5.887], [9.958, 2.628, 10.618], [9.104, 5.886, 6.62], [1.35, 9.315, 8.349], [4.652, 9.861, 13.011], [9.666, 10.308, 10.196], [6.683, 6.586, 11.038], [2.081, 4.222, 7.848], [1.308, 1.248, 7.624], [0.946, 4.78, 6.841], [2.177, 1.953, 5.24], [1.595, 2.844, 11.944], [8.712, 1.345, 7.947], [6.442, 1.082, 11.182], [7.343, 9.203, 6.887], [6.665, 4.953, 6.346], [5.736, 2.395, 10.435], [1.139, 9.95, 5.76], [5.179, 0.221, 11.74], [3.366, 5.968, 9.783], [8.544, 0.18, 9.071], [5.803, 9.532, 7.279], [6.145, 2.661, 7.817], [0.892, 7.412, 6.499], [7.179, 6.339, 8.506], [8.415, 4.267, 12.314], [1.471, 3.616, 9.25], [9.749, 9.218, 11.418], [2.012, 0.276, 8.735], [4.918, 3.121, 5.502], [5.58, 4.71, 9.362], [10.025, 1.533, 5.658], [1.658, 1.039, 10.095], [1.683, 9.156, 13.38], [4.594, 7.042, 9.48], [3.613, 2.255, 6.013], [1.962, 6.66, 10.395], [7.325, 1.672, 12.351], [2.458, 9.09, 22.917], [9.464, 7.419, 24.048], [0.725, 4.982, 22.439], [2.908, 6.499, 18.278], [9.432, 2.058, 21.891], [0.572, 3.669, 19.509], [9.474, 3.993, 22.945], [2.1, 3.688, 16.131], [5.906, 7.166, 20.276], [7.715, 6.174, 24.175], [0.694, 0.875, 17.594], [7.775, 0.604, 21.594], [5.963, 1.027, 23.622], [2.205, 2.324, 19.789], [6.075, 3.928, 18.316], [0.72, 3.539, 17.549], [3.144, 0.129, 19.114], [7.369, 5.47, 20.436], [4.206, -0.308, 23.454], [7.707, -0.309, 23.466], [5.962, 7.428, 24.041], [7.27, 8.607, 20.238], [4.247, 3.129, 21.273], [3.404, 3.534, 17.741], [0.672, 3.09, 21.559], [4.217, 8.614, 24.758], [9.514, 9.969, 19.101], [9.465, 1.023, 23.638], [1.118, -0.236, 19.437], [0.437, 9.713, 16.357], [4.038, 1.834, 18.878], [4.225, 4.986, 22.438], [4.228, 8.226, 20.217], [2.464, 1.027, 23.62], [4.303, 5.577, 20.381], [2.454, 6.52, 22.241], [4.503, 5.325, 18.074], [4.181, 0.731, 21.709], [9.481, 2.311, 19.734], [6.004, 1.501, 19.729], [2.527, 2.124, 21.89], [5.975, 4.0, 22.935], [5.814, 6.828, 18.301], [0.704, -0.311, 23.465], [5.955, 6.519, 22.235], [4.215, 6.172, 24.178], [6.794, 9.905, 17.733], [0.71, 8.609, 24.766], [9.351, 0.457, 15.689], [7.58, -0.14, 19.442], [7.704, 8.612, 24.766], [1.248, 8.476, 20.296], [2.474, 3.997, 22.936], [0.715, 6.168, 24.184], [7.686, 3.108, 21.354], [7.73, 4.984, 22.437], [9.424, 4.792, 18.975], [9.969, 7.965, 15.886], [3.343, 2.62, 14.857], [5.964, 9.092, 22.906], [6.594, 3.765, 16.284], [1.103, 5.4, 20.424], [9.919, 2.122, 16.748], [7.846, 3.726, 19.348], [5.885, 2.023, 21.827], [2.461, 7.422, 24.046], [0.474, 2.789, 15.195], [1.804, 5.509, 15.52], [0.729, 0.566, 21.519], [9.468, 6.516, 22.24], [9.458, 9.086, 22.92], [2.629, 7.043, 20.201], [9.508, 7.274, 19.71], [7.052, 7.794, 12.336], [4.302, 1.128, 16.91], [10.066, 5.584, 13.928], [8.164, 2.909, 17.337], [5.132, 5.08, 16.121], [5.892, 2.322, 15.15], [7.833, 4.331, 14.804], [9.857, 1.617, 13.239], [0.503, 6.73, 15.043], [5.656, 3.851, 12.737], [2.04, 5.077, 12.829], [7.6, 6.582, 13.594], [7.486, 9.097, 15.543], [1.5, 8.975, 17.764], [1.456, 7.594, 13.666], [4.151, 8.924, 17.558]]}, "run_times": ["melt and quench of 2 cells with the learned potential PET-MAD, 64 runs (161 atoms): 2,061 to 5,702 s each on 4 vCPUs (AMD EPYC, Intel Xeon).", "r²SCAN relaxation, 128 runs (161 atoms): 118 to 1,322 s each on 16 vCPUs (AMD EPYC, Intel Xeon).", "HSE06 single point, 4 runs (161 atoms): 533 to 965 s each on 16 vCPUs (AMD EPYC, Intel Xeon)."]}